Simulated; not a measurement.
{"subject": "A step of wet etching: the Si–Si bond of SiH(OSiH₃)₂–SiH₃, attacked in water by peracetic acid, as an oxidant, with 3 further water molecules", "context": "The cluster is a free molecule that stands for one site of silicon's native oxide, with no lattice to hold it. The etchant is met in mixtures of HF, H₂O₂ and acetic acid. Clusters and etchants are crossed systematically, so this needn't be a workable etch, and one step's rate isn't a film's etch rate.", "cluster_smiles": "[SiH3]O[SiH:1](O[SiH3])[SiH3:2]", "etchant_smiles": "[OH:3][O:4]C(C)=O", "numbered_atoms": "1 is the centre, 2 leaves it, and 3 or an atom like it attacks, and parts from 4. Protons on N, O, S and halogens are free to move, so the names are of the starting forms.", "total_charge": 0, "method": {"search": "A learned potential (OrbMol-v2), with a correction for the solvent that we fitted to DFT, searched at random for the complexes, intermediates and saddles, with protons passing directly or by way of the other molecules. It kept only paths on which the named etchant breaks the named bond, though a water may bind the centre too, and which leave the cluster's other bonds whole. So an attack by another of the molecules, on another bond or on a capping group may be faster. Most of that search ran on a quicker network that we taught to copy the potential, which then refined the lowest. All structures are closed shells, so no path by way of radicals, or of the solid's own electrons and holes, was searched.", "structures_and_vibrations": "B3LYP-D4 in PySCF, in a C-PCM continuum of water with SMD's radii (but at least 2 Å for metals), then converged the lowest candidates, followed each saddle downhill to both its ends by relaxations in short steps, and gave the vibrations, by differences of its forces. Its basis is def2-SVP on H to F, and def2-TZVP on heavier atoms without the main groups' f functions, with diffuse functions on N, chalcogens and halogens. Every structure, vibration and energy here is from DFT or beyond. ", "energies": "Final energies are single points by PySCF, in the def2-TZVPD basis with density fitting, in SMD's continuum of water at 25 °C, with SMD18's radii for Br and I and at least 2 Å for each metal. Elements past Kr have def2's scalar-relativistic core potentials, and there is no other relativity, no spin–orbit coupling and no counterpoise correction. The second continuum is C-PCM, with 1.2 times the van der Waals radii (1.32 Å for H, and at least 2.4 Å for metals) and no surface tensions. The values in a vacuum are on the same structures. There most ions with two or more negative charges don't bind their last electrons, which only the basis holds in. CCSD(T) is a composite estimate of its basis limit in a vacuum, with ωB97M-V's solvation energy added: Hartree–Fock in quadruple zeta, MP2's correlation extrapolated from triple and quadruple zeta (both by PySCF), and Psi4's DLPNO-CCSD(T) less its local MP2 in triple zeta, with its normal cut-offs, but for a tight one on pairs and looser ones on triples. The bases are jun-cc-pV(n+d)Z for H, B to F and Al to Cl, cc-pwCVnZ for the d block, and aug-cc-pwCVnZ less its highest diffuse shell for the heavier p block, with core potentials from Cu on. The d block's outer cores and the heavier p block's d shells are correlated, and other cores are frozen. On 14 small reactions of ours, the local approximation was 0.014 eV (0.6% of their mean size) from canonical CCSD(T) on average, and at most 0.04 eV (3%), and bound every complex a little too weakly.", "charges_and_bond_orders": "Charges, Wiberg's bond orders (both in intrinsic atomic orbitals) and frontier levels are ωB97M-V's in SMD. Atoms are numbered by their lines in that point's own structure, and angles are in degrees.", "free_energies": "A free energy adds to each method's energy the zero-point and thermal terms of a rigid rotor and harmonic oscillator, with Grimme's free-rotor entropy for soft modes, at 1 mol/L. Each state is the lowest arrangement that was found for it, with no symmetry number or entropy of conformers, so values are for one bond. Changes of conformer and of hydrogen bonds, the moves of protons away from an intermediate's centre or within the reactants' and products' complexes, and a metal's uptake of water are all taken to be fast.", "barriers_and_rates": "The barrier is the largest rise in free energy along the path, from the separate reactants, their complex, or any intermediate that is reached before that rise's top. B3LYP-D4, with estimated thermal terms, judges which minima off the path are so reached. But where such a minimum seemed deep enough to raise the barrier, and its way in lay within about 30 kJ/mol of that top, ωB97M-V at 25 °C settles it for all methods. Every method's barrier is along the path that is lowest by ωB97M-V, which needn't be its own lowest. Rates are Eyring's, with no tunnelling or recrossing. The continuum is that of pure water at 25 °C at every temperature, which is a rough stand-in for a hot or concentrated bath, and its own entropy is counted in the energy. Bringing molecules together costs a gas's entropy here, so a barrier from the separate reactants probably grows too fast with temperature, by roughly 15 kJ/mol in 100 K, and these rates give no reliable activation energy."}, "known_errors": "These calculations missed their check against measurements, in every method. On 31 measured rates of molecules in water, ωB97M-V's barriers are 13 kJ/mol (17%) off on average, which is over a hundredfold in rate. It orders 49 of 53 clearly different pairs of molecules' rates rightly, but its differences are about as far off as the measured ones are large. Against 19 etch rates of Si, Ge and their compounds, each taken as one site's barrier, it's 27 kJ/mol (30%) off, and orders only 16 of 21 clear pairs rightly, so it doesn't predict selectivities. Its 22 activation energies are 30 kJ/mol (51%) too low on average. No molecule tested an oxidation, fluoride's attack on Si, or any bond of Si or Ge but Si–O, and nothing tested HfO₂, ZrO₂, a low-k film or any III–V compound but AlN. For Si–Si and Si–H bonds, ωB97M-V's barriers are 4 kJ/mol (5%) off on average against five etch rates of silicon, in baths with no oxidant. In our oxidations by peroxides, ωB97M-V is on average 14 kJ/mol (about 12% of the barrier) above CCSD(T) at 100 highest saddles whose O–O is over 1.7 Å, by up to 49, but on average level with it at 292 shorter ones. So a barrier with a long O–O is probably too high, and its choice between two mechanisms with unlike O–O lengths is unreliable. The products' complex is the lowest oxidised form that was found, which may lie further steps beyond the last saddle. In our own tests, three new searches in place of the one, with an earlier and less thorough way of following them up, moved 102 barriers by 4 kJ/mol (6%) on average, 13 of them by over 10, and by at most 26. Converging and vibrating the structures again in a triple-zeta basis on every atom moved 21 smaller cases' barriers by 1.2 kJ/mol (1.4%) on average, and by at most 4. The forces leave out the grid's response. Adding it, on a finer grid, moved 34 structures' free energies by 0.3 kJ/mol on average (0.4% of a typical barrier), and by at most 3.", "separate_reactants": {"about": "The zero of every level is the cluster alone at 1 mol/L, and the etchant together with its waters at 1 mol/L, each in the continuum.", "cluster": {"centre": "Si3", "centre's_charge": 1.24, "centre's_neighbours": [{"atoms": "Si3–Si4", "group": "SiH₃, which leaves", "length_ang": 2.351, "bond_order": 0.93, "charge": 0.31}, {"atoms": "Si3–O2", "group": "O(Si)", "length_ang": 1.641, "bond_order": 0.73, "charge": -1.01, "hydrogen_bonds_accepted": 0, "angle_from_the_leaving_atom": 110}, {"atoms": "Si3–O5", "group": "O(Si)", "length_ang": 1.641, "bond_order": 0.73, "charge": -1.01, "hydrogen_bonds_accepted": 0, "angle_from_the_leaving_atom": 110}, {"atoms": "Si3–H10", "group": "H", "length_ang": 1.479, "bond_order": 0.88, "charge": -0.18, "angle_from_the_leaving_atom": 114}], "highest_filled_eV": -9.711, "lowest_empty_eV": 0.897}, "etchant_with_its_waters": {"molecules": "C₂H₄O₃ + 3 H₂O", "highest_filled_eV": -11.032}}, "mechanism": "oxidation in several steps", "lowest_path_found": [{"point": "the reactants' complex", "molecules": "Si₄H₁₀O₂ + C₂H₄O₃ + 3 H₂O", "free_energy_at_25_C_kJ_per_mol": {"ωB97M-V": 28.1, "PBE0-D3(BJ)": 28.1, "r²SCAN-D4": 27.9, "LC-ωPBE-D3(BJ)": 27.9, "ωB97M-V in C-PCM": 36.7}, "energy_without_thermal_terms_by_ωB97M-V_kJ_per_mol": -36.5, "centre": "Si3", "centre's_charge": 1.22, "centre's_neighbours": [{"atoms": "Si3–Si6", "group": "SiH₃, which leaves", "length_ang": 2.345, "bond_order": 0.94, "charge": 0.34}, {"atoms": "Si3–O2", "group": "O(Si)", "length_ang": 1.639, "bond_order": 0.73, "charge": -1.01, "hydrogen_bonds_accepted": 0, "angle_from_the_leaving_atom": 110}, {"atoms": "Si3–O4", "group": "O(Si)", "length_ang": 1.652, "bond_order": 0.72, "charge": -1.0, "hydrogen_bonds_accepted": 1, "angle_from_the_leaving_atom": 108}, {"atoms": "Si3–H18", "group": "H", "length_ang": 1.484, "bond_order": 0.87, "charge": -0.18, "angle_from_the_leaving_atom": 114}]}, {"point": "saddle 1", "what": "Between the two ends of its descents, Si3–O7 forms, H25 moves from O7 to O13 and H32 moves from O13 to O14.", "unstable_mode_per_cm": "533i", "that_mode_mostly_changes": ["O13–H32", "O14–H32"], "free_energy_at_25_C_kJ_per_mol": {"ωB97M-V": 65.7, "PBE0-D3(BJ)": 64.3, "r²SCAN-D4": 52.7, "LC-ωPBE-D3(BJ)": 64.6, "ωB97M-V in C-PCM": 79.6}, "energy_without_thermal_terms_by_ωB97M-V_kJ_per_mol": 5.5, "centre": "Si3", "centre's_charge": 1.21, "centre's_neighbours": [{"atoms": "Si3–Si6", "group": "SiH₃, which leaves", "length_ang": 2.365, "bond_order": 0.9, "charge": 0.27}, {"atoms": "Si3–O2", "group": "O(Si)", "length_ang": 1.763, "bond_order": 0.53, "charge": -1.02, "hydrogen_bonds_accepted": 1, "angle_from_the_leaving_atom": 94}, {"atoms": "Si3–O4", "group": "O(Si)", "length_ang": 1.668, "bond_order": 0.69, "charge": -1.0, "hydrogen_bonds_accepted": 0, "angle_from_the_leaving_atom": 114}, {"atoms": "Si3–O7", "group": "O(O)", "length_ang": 1.935, "bond_order": 0.4, "charge": -0.5, "hydrogen_bonds_accepted": 1, "angle_from_the_leaving_atom": 91}, {"atoms": "Si3–H18", "group": "H", "length_ang": 1.488, "bond_order": 0.83, "charge": -0.2, "angle_from_the_leaving_atom": 126}], "other_changing_bonds": [{"atoms": "O7–H25", "length_ang": 1.6, "bond_order": 0.15}, {"atoms": "O13–H32", "length_ang": 1.219, "bond_order": 0.41}, {"atoms": "O14–H32", "length_ang": 1.2, "bond_order": 0.43}]}, {"point": "intermediate 1", "what": "an adduct", "molecules": "Si₄C₂H₁₃O₅⁻ + H₃O⁺ + 2 H₂O", "free_energy_at_25_C_kJ_per_mol": {"ωB97M-V": 64.4, "PBE0-D3(BJ)": 63.9, "r²SCAN-D4": 52.0, "LC-ωPBE-D3(BJ)": 66.9, "ωB97M-V in C-PCM": 73.7}, "energy_without_thermal_terms_by_ωB97M-V_kJ_per_mol": -1.0, "centre": "Si3", "centre's_charge": 1.21, "centre's_neighbours": [{"atoms": "Si3–Si6", "group": "SiH₃, which leaves", "length_ang": 2.363, "bond_order": 0.88, "charge": 0.3}, {"atoms": "Si3–O2", "group": "O(Si)", "length_ang": 1.843, "bond_order": 0.44, "charge": -0.98, "hydrogen_bonds_accepted": 1, "angle_from_the_leaving_atom": 88}, {"atoms": "Si3–O4", "group": "O(Si)", "length_ang": 1.677, "bond_order": 0.67, "charge": -1.0, "hydrogen_bonds_accepted": 0, "angle_from_the_leaving_atom": 118}, {"atoms": "Si3–O7", "group": "O(O)", "length_ang": 1.834, "bond_order": 0.49, "charge": -0.54, "hydrogen_bonds_accepted": 0, "angle_from_the_leaving_atom": 85}, {"atoms": "Si3–H18", "group": "H", "length_ang": 1.481, "bond_order": 0.86, "charge": -0.2, "angle_from_the_leaving_atom": 128}]}, {"point": "saddle 2", "what": "Between the two ends of its descents, Si6–O7 forms, Si3–Si6 breaks, O7–O8 breaks, H30 moves from O12 to O14 and H34 moves from O14 to O11.", "unstable_mode_per_cm": "443i", "that_mode_mostly_changes": ["O7–O8", "Si6–O7"], "free_energy_at_25_C_kJ_per_mol": {"ωB97M-V": 81.4, "PBE0-D3(BJ)": 72.0, "r²SCAN-D4": 41.3, "LC-ωPBE-D3(BJ)": 97.7, "ωB97M-V in C-PCM": 91.8}, "energy_without_thermal_terms_by_ωB97M-V_kJ_per_mol": 19.4, "centre": "Si3", "centre's_charge": 1.3, "centre's_neighbours": [{"atoms": "Si3–Si6", "group": "SiH₃, which leaves", "length_ang": 2.426, "bond_order": 0.72, "charge": 0.31}, {"atoms": "Si3–O2", "group": "O(Si)", "length_ang": 1.673, "bond_order": 0.67, "charge": -1.0, "hydrogen_bonds_accepted": 0, "angle_from_the_leaving_atom": 120}, {"atoms": "Si3–O4", "group": "O(Si)", "length_ang": 1.769, "bond_order": 0.51, "charge": -1.01, "hydrogen_bonds_accepted": 1, "angle_from_the_leaving_atom": 87}, {"atoms": "Si3–O7", "group": "O(O)", "length_ang": 1.762, "bond_order": 0.57, "charge": -0.55, "hydrogen_bonds_accepted": 0, "angle_from_the_leaving_atom": 74}, {"atoms": "Si3–H18", "group": "H", "length_ang": 1.483, "bond_order": 0.84, "charge": -0.22, "angle_from_the_leaving_atom": 128}], "other_changing_bonds": [{"atoms": "Si6–O7", "length_ang": 2.57, "bond_order": 0.15}, {"atoms": "O7–O8", "length_ang": 1.609, "bond_order": 0.75}, {"atoms": "O12–H30", "length_ang": 1.062, "bond_order": 0.59}, {"atoms": "O14–H30", "length_ang": 1.433, "bond_order": 0.24}], "other_imaginary_modes_counted_as_real_per_cm": ["21i"]}, {"point": "the products' complex", "molecules": "Si₄H₁₀O₃ + C₂H₄O₂ + 3 H₂O", "free_energy_at_25_C_kJ_per_mol": {"ωB97M-V": -532.5, "PBE0-D3(BJ)": -505.5, "r²SCAN-D4": -516.5, "LC-ωPBE-D3(BJ)": -521.7, "ωB97M-V in C-PCM": -526.3}, "energy_without_thermal_terms_by_ωB97M-V_kJ_per_mol": -602.3, "centre": "Si3", "centre's_charge": 1.69, "centre's_neighbours": [{"atoms": "Si3–Si6", "group": "SiH₃(O), which leaves", "length_ang": 3.182, "bond_order": 0, "charge": 1.03}, {"atoms": "Si3–O2", "group": "O(Si)", "length_ang": 1.619, "bond_order": 0.75, "charge": -1.01, "hydrogen_bonds_accepted": 0}, {"atoms": "Si3–O4", "group": "O(Si)", "length_ang": 1.642, "bond_order": 0.7, "charge": -1.01, "hydrogen_bonds_accepted": 1}, {"atoms": "Si3–O7", "group": "O(Si)", "length_ang": 1.616, "bond_order": 0.75, "charge": -1.01, "hydrogen_bonds_accepted": 0}, {"atoms": "Si3–H18", "group": "H", "length_ang": 1.469, "bond_order": 0.84, "charge": -0.21}], "imaginary_modes_counted_as_real_per_cm": ["28i"]}], "barrier": {"at_25_C_kJ_per_mol": {"ωB97M-V": 81.4, "PBE0-D3(BJ)": 72.0, "r²SCAN-D4": 52.7, "LC-ωPBE-D3(BJ)": 97.7, "ωB97M-V in C-PCM": 91.8}, "range_over_the_methods_kJ_per_mol": 45.0, "that_range_as_percent_of_ωB97M-V's_barrier": 55, "by_ωB97M-V_it_runs": "from the separate reactants to saddle 2", "its_parts_by_ωB97M-V_kJ_per_mol": {"energy_in_a_vacuum": 54.3, "the_continuum": -35.0, "zero_point_energy": 1.5, "thermal_enthalpy": -2.9, "minus_T_times_entropy": 63.5}, "the_same_rise_by_the_structures'_B3LYP-D4_kJ_per_mol": 72.2}, "rates": [{"celsius": 25, "barrier_by_ωB97M-V_kJ_per_mol": 81.4, "log10_of_the_rate_per_second_with_1_mol_per_L_of_etchant": {"ωB97M-V": -1.5, "PBE0-D3(BJ)": 0.2, "r²SCAN-D4": 3.6, "LC-ωPBE-D3(BJ)": -4.3, "ωB97M-V in C-PCM": -3.3}, "log10_of_the_dilute_rate_constant_from_the_separate_reactants_by_ωB97M-V_L_per_mol_s": -1.5}, {"celsius": 80, "barrier_by_ωB97M-V_kJ_per_mol": 93.0, "log10_of_the_rate_per_second_with_1_mol_per_L_of_etchant": {"ωB97M-V": -0.9, "PBE0-D3(BJ)": 0.5, "r²SCAN-D4": 3.4, "LC-ωPBE-D3(BJ)": -3.3, "ωB97M-V in C-PCM": -2.4}}], "net_reaction": {"about": "That bond's reaction with the neutral reagent, between separate molecules in the continuum with no explicit water, each at 1 mol/L but for water, which is pure. The path's own products may differ from these, as by taking up water. Against eight measured equilibria, ωB97M-V's net reactions are 28 kJ/mol (109%) too favourable for the four in which HF replaces a borate's OH, and 6 (47%) off on average for the rest.", "smiles": "CC(=O)OO + [SiH3]O[SiH]([SiH3])O[SiH3] >> CC(=O)O + [SiH3]O[SiH](O[SiH3])O[SiH3]", "free_energy_at_25_C_kJ_per_mol": {"ωB97M-V": -555.8, "PBE0-D3(BJ)": -526.6, "r²SCAN-D4": -534.7, "LC-ωPBE-D3(BJ)": -544.7, "CCSD(T)": -562.6, "ωB97M-V in C-PCM": -555.2}, "energy_without_thermal_terms_by_ωB97M-V_kJ_per_mol": -565.2}, "other_saddles_or_held_points": {"about": "These are the structures' own B3LYP-D4 energies, with no thermal terms, above the reactants' complex. None is on the paths above.", "list": [{"between": ["intermediate 1", "an adduct"], "is_a_saddle": true, "energy_kJ_per_mol": 42.0, "changing_bonds_ang": ["O–H 1.26", "O–H 1.16"]}]}, "starts_in_the_search": 7580, "series": ["SiH–SiH₃, with SiH₃ or OSiH₃ on the centre, in which what changes is the number of OSiH₃ groups on the centre", "SiH(OSiH₃)₂–SiH₃ with each etchant"], "structures_ang": {"the separate cluster": ["Si -0.130 -2.521 0.706", "O -0.187 -1.541 -0.617", "Si -0.222 -0.019 -1.230", "Si -2.047 1.151 -0.322", "O 1.175 0.759 -0.861", "Si 2.127 1.476 0.278", "H 1.213 -2.439 1.330", "H -1.158 -2.097 1.688", "H -0.397 -3.907 0.261", "H -0.267 -0.149 -2.703", "H -3.322 0.463 -0.657", "H -2.097 2.537 -0.858", "H -1.918 1.218 1.158", "H 3.106 2.340 -0.419", "H 1.288 2.294 1.187", "H 2.836 0.436 1.060"], "the reactants' complex": ["Si 0.869 2.511 0.484", "O 0.286 1.023 0.900", "Si 0.236 -0.139 2.055", "O -0.496 -1.466 1.399", "Si -1.866 -2.393 1.568", "Si 2.414 -0.752 2.670", "O -1.244 -1.072 -2.430", "O -2.027 -0.529 -1.363", "C -1.945 0.815 -1.273", "C -2.893 1.328 -0.234", "O -1.224 1.494 -1.975", "O 2.730 -0.478 -1.700", "O 1.124 0.930 -3.405", "O 0.700 -2.171 -1.101", "H 1.817 2.971 1.529", "H 1.574 2.413 -0.811", "H -0.257 3.466 0.386", "H -0.609 0.334 3.180", "H -3.042 -1.515 1.761", "H -2.007 -3.202 0.340", "H -1.708 -3.279 2.745", "H 2.377 -1.808 3.716", "H 3.131 -1.277 1.478", "H 3.157 0.422 3.198", "H 0.414 -2.004 -0.183", "H -3.069 0.587 0.557", "H -2.498 2.260 0.187", "H -3.854 1.543 -0.730", "H 2.206 0.112 -2.299", "H 3.003 0.084 -0.959", "H 1.429 1.831 -3.589", "H 0.267 1.047 -2.938", "H 1.482 -1.577 -1.244", "H -0.476 -1.511 -1.921"], "saddle 1": ["Si -1.986 2.320 -2.392", "O -1.232 2.031 -0.965", "Si -0.738 0.541 -0.163", "O -1.799 -0.435 -1.002", "Si -2.151 -1.966 -1.460", "Si 1.446 0.561 -1.071", "O -0.256 -0.881 1.058", "O 0.417 -1.963 0.381", "C 0.438 -3.105 1.092", "C 1.091 -4.203 0.303", "O -0.029 -3.212 2.208", "O 0.045 3.789 0.690", "O 1.307 0.209 2.847", "O 1.727 2.513 2.245", "H -1.349 1.569 -3.507", "H -3.425 1.955 -2.347", "H -1.880 3.773 -2.680", "H -1.141 1.080 1.164", "H -3.412 -1.920 -2.241", "H -2.350 -2.857 -0.290", "H -1.076 -2.524 -2.316", "H 2.513 0.131 -0.125", "H 1.529 -0.346 -2.253", "H 1.826 1.917 -1.560", "H 0.710 -0.263 2.174", "H 1.607 -3.821 -0.586", "H 0.305 -4.909 -0.009", "H 1.795 -4.739 0.956", "H 0.537 4.445 0.173", "H -0.449 3.246 0.024", "H 0.845 0.176 3.701", "H 1.486 1.371 2.525", "H 1.058 2.960 1.625", "H 2.591 2.554 1.801"], "intermediate 1": ["Si -2.175 1.886 -2.181", "O -0.820 1.063 -1.708", "Si -0.448 0.448 -0.010", "O -2.032 0.737 0.460", "Si -2.839 1.280 1.781", "Si 1.095 2.224 0.202", "O 0.136 -0.045 1.657", "O -0.516 -1.264 2.120", "C 0.309 -2.313 2.194", "C -0.399 -3.524 2.727", "O 1.487 -2.281 1.878", "O 2.506 -1.141 -2.355", "O 0.936 0.503 -3.378", "O 3.029 -0.679 0.222", "H -3.382 1.026 -2.186", "H -1.922 2.347 -3.571", "H -2.423 3.073 -1.329", "H -0.212 -0.915 -0.540", "H -3.120 0.177 2.732", "H -4.126 1.853 1.318", "H -2.062 2.334 2.481", "H 1.890 2.309 1.457", "H 2.055 2.215 -0.936", "H 0.326 3.500 0.090", "H 3.907 -1.029 0.438", "H 0.062 -3.795 3.690", "H -0.241 -4.358 2.027", "H -1.472 -3.347 2.869", "H 1.607 -0.190 -2.930", "H 2.675 -0.984 -1.381", "H 0.180 0.758 -2.671", "H 1.438 1.312 -3.582", "H 2.134 -2.035 -2.418", "H 2.415 -1.146 0.834"], "saddle 2": ["Si -2.639 1.089 2.191", "O -1.916 0.970 0.728", "Si -0.476 0.568 -0.022", "O -0.821 1.539 -1.460", "Si -1.970 2.697 -1.692", "Si 1.469 1.984 0.289", "O 0.375 -0.067 1.383", "O -0.369 -1.302 2.098", "C 0.285 -2.434 1.970", "C -0.402 -3.575 2.677", "O 1.341 -2.575 1.358", "O 1.792 -1.374 -2.739", "O 0.741 0.772 -3.482", "O 2.774 -1.188 -0.454", "H -3.328 -0.178 2.542", "H -3.650 2.172 2.113", "H -1.666 1.422 3.261", "H -0.564 -0.726 -0.739", "H -1.932 3.734 -0.630", "H -3.337 2.121 -1.749", "H -1.678 3.345 -2.996", "H 2.464 1.763 1.371", "H 2.227 2.024 -0.993", "H 0.914 3.356 0.498", "H 3.607 -1.685 -0.425", "H 0.264 -3.932 3.478", "H -0.543 -4.396 1.958", "H -1.367 -3.279 3.105", "H 1.349 -0.459 -3.036", "H 2.188 -1.301 -1.757", "H 1.425 1.449 -3.610", "H 0.154 1.114 -2.752", "H 1.095 -2.054 -2.731", "H 2.196 -1.594 0.245"], "the products' complex": ["Si -2.431 -2.313 0.076", "O -2.451 -0.726 0.521", "Si -1.770 0.573 1.207", "O -1.263 1.601 0.032", "Si -1.859 2.305 -1.351", "Si 0.462 0.137 3.433", "O -0.481 0.150 2.085", "O 0.607 -1.272 -0.746", "C 1.460 -1.523 0.105", "C 1.692 -2.900 0.654", "O 2.236 -0.599 0.636", "O 2.091 2.417 -2.532", "O 0.745 0.126 -3.121", "O 1.623 1.848 0.094", "H -2.153 -2.424 -1.373", "H -3.777 -2.867 0.357", "H -1.420 -3.056 0.860", "H -2.772 1.250 2.041", "H -0.864 3.301 -1.797", "H -2.057 1.270 -2.392", "H -3.152 2.962 -1.048", "H 1.567 1.109 3.276", "H 1.003 -1.227 3.617", "H -0.362 0.511 4.609", "H 1.831 2.113 -0.839", "H 1.236 -3.656 0.004", "H 1.224 -2.954 1.651", "H 2.767 -3.091 0.781", "H -0.167 0.220 -3.436", "H 1.564 1.636 -2.841", "H 0.668 -0.313 -2.243", "H 0.647 1.850 0.140", "H 1.572 3.192 -2.796", "H 1.986 0.348 0.337"]}, "run_times": ["search by a learned potential (OrbMol-v2) plus a model of solvation (34 atoms): 1,081 s on 32 vCPUs (AMD EPYC).", "convergence of saddles, with the descents to their ends, by B3LYP-D4 in C-PCM water, in PySCF, 4 runs (34 atoms): 1,121 to 1,626 s each on 16 vCPUs (AMD EPYC, Intel Xeon).", "relaxation of the lowest candidates by B3LYP-D4 in C-PCM water, in PySCF, 3 runs (34 atoms): 784 to 1,003 s each on 16 vCPUs (AMD EPYC, Intel Xeon).", "vibrations by B3LYP-D4 in C-PCM water, in PySCF, 5 runs (34 atoms): 1,069 to 1,671 s each on 32 vCPUs (AMD EPYC, Intel Xeon).", "search by a learned potential (OrbMol-v2) plus a model of solvation, 3 runs (16 to 18 atoms): 148 to 634 s each on 16 vCPUs (AMD EPYC).", "relaxation of the lowest candidates by B3LYP-D4 in C-PCM water, in PySCF, 4 runs (8 to 18 atoms): 30 to 246 s each on 4 vCPUs (AMD EPYC).", "vibrations by B3LYP-D4 in C-PCM water, in PySCF, 3 runs (16 to 18 atoms): 169 to 214 s each on 16 vCPUs (AMD EPYC).", "search by a learned potential (OrbMol-v2) plus a model of solvation, 2 runs (8 to 9 atoms): 22 to 279 s each on 4 vCPUs (AMD EPYC).", "vibrations by B3LYP-D4 in C-PCM water, in PySCF, 2 runs (8 to 9 atoms): 50 to 58 s each on 4 vCPUs (AMD EPYC).", "relaxation of the lowest candidates by B3LYP-D4 in C-PCM water, in PySCF (17 atoms): 175 s on 8 vCPUs (AMD EPYC).", "def2-TZVPD single points in PySCF, in four functionals in SMD water, and in ωB97M-V also in C-PCM and a vacuum, 5 runs (34 atoms): 889 to 1,648 s each on 8 vCPUs (AMD EPYC, Intel Xeon).", "def2-TZVPD single points in PySCF, in four functionals in SMD water, and in ωB97M-V also in C-PCM and a vacuum, 5 runs (8 to 18 atoms): 44 to 325 s each on 4 vCPUs (AMD EPYC)."]}